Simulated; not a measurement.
{"what": "The least recoil energy that knocks F off a surface, as in sputtering and in the ion step of plasma atomic layer etching", "surface": "bare Al(110), then modified (added F: 12 in the cell, or 13.3 per nm²)", "kick": "It's given to the F atom, along the outward normal.", "series": "Other records change the material, its ending, the modifier, its coverage, the kicked atoms or the angle.", "method": "Born–Oppenheimer molecular dynamics in plane-wave PAW DFT, with r²SCAN in VASP, a cutoff of 400 eV and no dipole correction. It has a shifted 2×2 mesh, Gaussian smearing of 0.2 eV, whose free energy it follows, and the PAW files Al and F.", "search": "The kicked atoms are given one common velocity, and the rest start still, at 0 K. Velocity Verlet moves them on VASP's forces, with no thermostat and a time step that keeps each move under about 0.1 Å. As bonds stretch, the electrons are solved again from spin-polarised starts, and a lower state is taken. A trial near the threshold then goes back to about where that state became the lower. The energy that it still gains is added to the outward motion of the kicked atoms and their ligands. A trial ends once the leading atom has turned back, or has come clear, with whatever it carries, by 2.5 Å more than the covalent radii's sum and at least 4 Å, or by 0.8 Å less once it's over the whole slab and pulled by under 0.2 eV/Å. One that does neither in 1.6 ps or 700 steps, or that nears the slab's next image, counts as not leaving. One that is clear counts as leaving if it has energy to spare. That is its kinetic energy along the normal, less the binding that remains and the numerical drift of the total energy, of which a hot molecule, or one with atoms that weren't kicked, is charged only its rise's share. The binding comes from the slab and the fragment calculated apart, each neutral and as it stands. Kicks are tried until one that takes it off and one that doesn't lie within 6%. That assumes that a stronger kick never does less, which can fail where the atom runs into others or can take them with it. Where that seemed likely, a weaker kick was tried too.", "limits": "This is one site and one direction, and counts only the first flight. What leaves is taken to be neutral, and the electrons stay in their lowest state that was found. Their total spin is free to change, which a real flight may be too quick for, and would then cost more. There are no vibrations, which would spread the threshold, and no spin–orbit coupling, which would lower it for a heavy open-shell atom. It isn't the ion energy at which sputtering begins, since an ion passes on only part of its energy, and that has to be turned outwards.", "check_against_measurements": "Three thresholds in r²SCAN were checked against electron-beam damage. A threshold's largest part is the energy to free an atom, which was checked by 24 elements' cohesive energies, without zero-point or spin–orbit terms. In r²SCAN those are a mean of 0.36 eV (6%) off, and the differences between elements 0.51 eV (25%), of which 94% have the right sign. The three thresholds meet the marks that were set beforehand, but those differences miss theirs, of 20%, so a comparison between elemental solids is rough. Its bonds to other elements weren't checked.", "slab": "Al₆₄F₁₂, over 90 Å². The slab was cut from the bulk crystal, with 8 atomic layers. The lowest 3 are held at the bulk's places. The modified layer is the lowest, in r²SCAN+rVV10 in our DFT code, of those that learned potentials proposed after 15,099 trial structures. A plasma leaves a layer that is less ordered, and often thicker. Its lattice is r²SCAN+rVV10's, from our DFT code. Its free atoms were relaxed in r²SCAN in VASP, to a largest force of 0.03 eV/Å.", "threshold_in_r²SCAN": {"eV": 8.98, "between_eV": [8.902, 9.392], "found": "where the spare energy vanishes, by interpolation", "the_F_leaves_just_above_it_as": "F", "ratio_to_the_frozen_removal_energy": 1.28, "note": "After a kick of 8.902 eV, F comes clear, but too slowly along the normal to get away. It then still has 0.5 eV of sideways motion, and wasn't followed further, so it might bounce off, and a kick under this threshold remove it in the end."}, "the_kicked_atoms": {"about": "In r²SCAN, before the kick. Bonds are judged by distance, up to 1.25 times the covalent radii's sum, but none is counted between a compound's cations, and only one for an H on a non-metal. Bader's charges scatter by about 0.1 e between like atoms.", "kicked_mass_Da": 19.0, "depth_of_the_F_under_the_highest_atom_Å": 0.0, "bonds_to_the_rest_Å": {"F–Al": [1.64]}, "Bader_charges_e": {"the_kicked_F": -0.83, "mean_of_the_atoms_that_hold_it": {"Al": 2.54}}}, "frozen_removal_energy": {"about": "The energy to take the kicked atoms far away with every atom frozen, theirs and the slab's, as single points on the r²SCAN structure. The slab and the free atoms are each neutral, and each the lowest that a few starting spins led to. The other methods start from r²SCAN's electronic states, and only rVV10 has long-range dispersion. Nothing relaxes, so it's more than a desorption energy.", "eV": {"r²SCAN": 7.03, "r²SCAN+rVV10": 7.05, "PBEsol": 7.26, "RPBE": 6.75}, "the_methods": "agree that it costs energy", "spread_eV": 0.51, "spread_%_of_r²SCAN's": 7.2, "moments_in_r²SCAN_μB": {"free F": 1, "the slab that is left": 0.93}, "note": "The slab that is left has 1.0 μB in PBEsol and 1.0 μB in RPBE."}, "trials_in_r²SCAN": [{"kick_eV": 8.902, "outcome": "F comes clear, but would fall back", "after_fs": 79, "steps_calculated": 54, "highest_rise_Å": 3.9, "kinetic_energy_along_the_normal_eV": 0.9, "binding_that_remains_eV": 1.02, "spare_eV": -0.12, "gained_by_changes_of_spin_state_eV": 0.03, "drift_of_the_total_energy_%_of_the_kick": 0.1}, {"kick_eV": 9.392, "outcome": "F leaves", "after_fs": 67, "steps_calculated": 52, "highest_rise_Å": 3.87, "kinetic_energy_along_the_normal_eV": 1.63, "binding_that_remains_eV": 1.0, "spare_eV": 0.61, "gained_by_changes_of_spin_state_eV": 0.02, "drift_of_the_total_energy_%_of_the_kick": 0.3}, {"kick_eV": 10.14, "outcome": "F leaves", "after_fs": 56, "steps_calculated": 46, "highest_rise_Å": 3.6, "kinetic_energy_along_the_normal_eV": 2.09, "binding_that_remains_eV": 0.69, "spare_eV": 1.31, "gained_by_changes_of_spin_state_eV": 0.03, "drift_of_the_total_energy_%_of_the_kick": 0.9}], "the_slowest_flight_that_left": {"about": "In r²SCAN, after the kick of 9.392 eV. The rise, the kinetic energy and the pull are along the normal, for the centre of mass of the kicked atoms with any ligands that hung on them, less any that have broken away. Their moment is that within the PAW spheres, which hold only part of it.", "columns": ["fs", "rise_Å", "kinetic_energy_eV", "the_cell's_potential_energy_eV", "pull_back_eV_per_Å", "moment_μB"], "rows": [[5.65, 0.54, 8.03, 1.3, 3.9, 0.0], [11.98, 1.07, 5.9, 3.1, 3.87, 0.0], [18.04, 1.5, 4.33, 4.36, 3.23, 0.0], [26.5, 2.01, 3.01, 5.48, 1.96, 0.28], [36.17, 2.51, 2.29, 6.15, 1.06, 0.38], [48.54, 3.08, 1.92, 6.45, 0.47, 0.4], [59.7, 3.55, 1.72, 6.7, 0.34, 0.43]], "hardest_pull_eV_per_Å": 4.1, "at_a_rise_of_Å": 0.8, "as_F_comes_clear": {"angle_from_the_normal_deg": 28, "kinetic_energy_of_its_sideways_motion_eV": 0.47, "kinetic_energy_of_the_slab_eV": 0.61, "largest_move_of_an_atom_of_the_slab_Å": 0.65}}, "least_energy_of_a_particle_that_could_give_the_kick": {"about": "By the kinematics of one elastic head-on collision, from the r²SCAN threshold. They hold only for one direct hit from behind the atom, as by an electron that has crossed a thin foil, and aren't thresholds for a plasma's ions.", "an_ion_eV": {"He": 15.6, "Ne": 8.99, "Ar": 10.3, "Kr": 14.9, "Xe": 20.3}, "an_electron_keV": 72.6}, "tests_of_the_method": {"The frozen removal energy in r²SCAN on a shifted 3×4 mesh": {"eV": 7.03, "difference_eV": 0.0, "difference_%": 0.0}}, "structure": {"about": "In Å, with atoms counted from 0.", "cell": [[11.281, 0.0, 0.0], [0.0, 7.977, 0.0], [0.0, 0.0, 28.1]], "symbols": ["Al", "Al", "Al", "Al", "Al", "Al", "Al", "Al", "Al", "Al", "Al", "Al", "Al", "Al", "Al", "Al", "Al", "Al", "Al", "Al", "Al", "Al", "Al", "Al", "Al", "Al", "Al", "Al", "Al", "Al", "Al", "Al", "Al", "Al", "Al", "Al", "Al", "Al", "Al", "Al", "Al", "Al", "Al", "Al", "Al", "Al", "Al", "Al", "Al", "Al", "Al", "Al", "Al", "Al", "Al", "Al", "Al", "Al", "Al", "Al", "Al", "Al", "Al", "Al", "F", "F", "F", "F", "F", "F", "F", "F", "F", "F", "F", "F"], "positions": [[1.41, 1.994, 2.0], [1.41, 5.983, 2.0], [4.23, 1.994, 2.0], [4.23, 5.983, 2.0], [7.051, 1.994, 2.0], [7.051, 5.983, 2.0], [9.871, 1.994, 2.0], [9.871, 5.983, 2.0], [2.82, 3.988, 3.41], [2.82, 0.0, 3.41], [5.64, 3.988, 3.41], [5.64, 0.0, 3.41], [8.461, 3.988, 3.41], [8.461, 0.0, 3.41], [0.0, 3.988, 3.41], [0.0, 0.0, 3.41], [4.23, 5.983, 4.82], [4.23, 1.994, 4.82], [7.051, 5.983, 4.82], [7.051, 1.994, 4.82], [9.871, 5.983, 4.82], [9.871, 1.994, 4.82], [1.41, 5.983, 4.82], [1.41, 1.994, 4.82], [5.654, 0.001, 6.303], [5.647, 3.981, 6.235], [8.446, 0.011, 6.252], [8.445, 3.987, 6.275], [0.007, 0.01, 6.23], [0.0, 3.989, 6.26], [2.83, 0.006, 6.265], [2.839, 3.983, 6.273], [7.056, 2.004, 7.77], [7.052, 5.967, 7.73], [9.876, 2.011, 7.728], [9.858, 5.989, 7.65], [1.408, 2.005, 7.712], [1.416, 5.993, 7.695], [4.249, 1.985, 7.75], [4.253, 5.992, 7.736], [8.488, 3.885, 9.336], [8.484, 0.047, 9.218], [-0.058, 3.998, 9.196], [-0.007, 0.023, 9.145], [2.864, 4.026, 9.114], [2.792, 0.026, 9.138], [5.646, 3.966, 9.138], [5.696, 0.026, 9.256], [9.852, 6.014, 10.412], [9.991, 1.933, 10.701], [1.428, 5.971, 10.489], [1.457, 2.111, 10.517], [4.239, 6.089, 10.661], [4.233, 1.954, 10.697], [7.035, 5.945, 10.513], [5.589, 4.044, 11.87], [2.664, 0.025, 11.864], [0.812, 3.916, 14.74], [7.039, 1.944, 10.776], [2.873, 4.074, 11.908], [8.509, 1.408, 12.883], [8.792, 4.125, 15.185], [11.62, 1.034, 12.768], [9.822, 6.46, 13.918], [0.615, 2.277, 14.083], [8.708, 4.966, 13.636], [9.995, 6.452, 12.166], [10.419, 3.589, 15.504], [2.198, 4.129, 13.603], [11.274, 5.281, 13.965], [8.545, 7.782, 13.786], [9.439, 5.932, 15.567], [1.593, 4.175, 16.161], [8.478, 2.519, 14.31], [11.011, 7.805, 14.058], [7.59, 4.059, 16.292]], "held_atoms": [0, 1, 2, 3, 4, 5, 6, 7, 8, 9, 10, 11, 12, 13, 14, 15, 16, 17, 18, 19, 20, 21, 22, 23], "kicked_atoms": [75], "direction_of_the_kick": [0, 0, 1], "moves_of_over_0.2_Å_by_the_end_of_the_trial_at_9.392_eV": {"Al 60": [-0.03, 0.14, 0.26], "Al 61": [-0.05, 0.13, 0.64], "Al 63": [-0.13, -0.13, 0.1], "F 65": [-0.08, -0.07, 0.38], "F 71": [-0.04, 0.14, 0.29], "F 73": [-0.25, -0.09, 0.21], "F 75": [1.19, 0.02, 3.87]}}, "run_times": ["r²SCAN relaxation in VASP (76 atoms): 983 s on 32 vCPUs (AMD EPYC).", "single point in VASP (r²SCAN), 7 runs (75 to 76 atoms): 156 to 3,665 s each on 32 vCPUs (AMD EPYC, Intel Xeon).", "single points of a free atom or molecule in VASP, in several spin states (r²SCAN) (1 atoms): 45 s on 16 vCPUs (AMD EPYC).", "a leg of a r²SCAN trajectory in VASP, 5 runs (76 atoms): 4,330 to 9,151 s each on 32 vCPUs (AMD EPYC, Intel Xeon).", "single points in VASP (r²SCAN, r²SCAN+rVV10, PBEsol, RPBE), 2 runs (75 to 76 atoms): 333 to 617 s each on 32 vCPUs (AMD EPYC, Intel Xeon).", "single points of a free atom or molecule in VASP, in several spin states (r²SCAN, r²SCAN+rVV10, PBEsol, RPBE) (1 atoms): 59 s on 16 vCPUs (AMD EPYC).", "r²SCAN single point in VASP, with Bader's charges by critic2 (76 atoms): 180 s on 32 vCPUs (Intel Xeon)."]}